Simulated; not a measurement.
{"formula": "LaCuTa2O7Cl", "space_group": "P4/mmm", "property": "band gap and magnetic moments under pressure", "method": {"name": "r²SCAN, from cells of slightly less and more volume with the shape and atoms relaxed, at 0 K", "program": "dft", "known_error": "In our tests of r²SCAN on nine mostly stiff crystals without moments, the gap's dE/d ln V was on average 1.0 eV from the measured one and its dE/dP 7 meV per GPa, though a soft crystal's error per GPa can be many times that, and those tests say nothing of a magnet's slopes."}, "notes": ["The slopes leave out spin–orbit coupling, which can change them.", "The remaining notes are on the crystal's structure and ground state.", "r²SCAN can choose the wrong magnetic order, or give one to a crystal that really has none."], "caution": "Some of these results are doubtful; see the notes after them.", "values": {"gap_slope_with_pressure_meV_per_GPa": 4.2, "gap_slope_with_log_volume_eV": -0.68, "least_direct_gap_slope_with_log_volume_eV": -1.55, "log_moment_slope_with_log_volume": 0.26, "hydrostatic_bulk_modulus_GPa": 161}, "structure": {"cell": {"a": 3.868, "c": 11.735}, "sites": [["La", "1a", 0, 0, 0], ["Cu", "1d", 0.5, 0.5, 0.5], ["Ta", "2h", 0.5, 0.5, 0.1931], ["O", "1c", 0.5, 0.5, 0], ["O", "2h", 0.5, 0.5, 0.3449], ["O", "4i", 0, 0.5, 0.1559], ["Cl", "1b", 0, 0, 0.5]], "relaxed_in": "r²SCAN", "starting_structure": "a calculated one from the Materials Project"}, "ground_state": {"method": "r²SCAN", "program": "dft", "energy_above_hull_meV_per_atom": 56, "band_gap_eV": 0.87, "band_gap_with_spin_orbit_eV": 0.87, "magnetic_order": "antiferromagnetic"}, "notes_on_the_results": {"notes": ["With 2% less and more volume (steps of 0.02 in ln V), and the shape and atoms relaxed, in the same magnetic order, the pressure changes by +3.36 and −3.09 GPa, which is a bulk modulus of 161 GPa. Each 1% of volume changes a by 0.42% and c by 0.15%.", "The r²SCAN gap changes by +12 meV when squeezed and by −15 meV when stretched, so dE/d ln V is −0.68 eV and dE/dP is 4.2 meV per GPa.", "The least direct gap changes by +30 meV when squeezed and by −32 meV when stretched, so its dE/d ln V is −1.55 eV and its dE/dP is 9.6 meV per GPa.", "The integral of the spin density's size, which is 0.07 μB per atom, changes by −0.55% when squeezed and by +0.48% when stretched, so d ln m/d ln V is 0.26.", "A slope of under 1 eV in the volume is within the method's error, so even its sign is unsure.", "The remaining notes are on the crystal's structure and ground state.", "Without a U, the gap in r²SCAN of a compound with moments on an open d shell can be several times too narrow."]}, "run_times": {"this_property": ["r²SCAN relaxation in a fixed cell, 8 runs (24 atoms, 120 k-points, spin-polarised): from 25 s (3 steps) to 49 s (4 steps) on 16 vCPUs (AMD EPYC), summing to 4.7 min.", "r²SCAN single point with band energies, 3 runs (24 atoms, 120 k-points, spin-polarised): from 22 s (bands at 32 k-points) to 25 s (bands at 33 k-points) on 16 vCPUs (AMD EPYC), summing to 69 s.", "Together these used 94 vCPU-minutes."]}}